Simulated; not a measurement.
{"formula": "FeCo2GaN", "space_group": "P4/mmm", "property": "magnetocrystalline anisotropy and orbital moments", "method": {"name": "r²SCAN with spin–orbit coupling, in the projected form, by second variation, summed by tetrahedra, without the spins' canting", "program": "dft", "known_error": "On 20 ferromagnetic metals in our tests, given their measured structures and orders, it had the measured easy direction for 16 and the anisotropy constant within a factor of two for 10, but another order can reverse its sign. r²SCAN has no unique form for spins that can tilt. On 60 random magnets with small cells, in the DFT code but with smearing, older PAW data and coarser k-meshes, the spin–orbit part in its multicollinear form, which we trust less, differed from the projected form's by a median of 21%, and had the other sign for 6."}, "notes": ["The anisotropy is for 0 K, and includes the dipolar energy. We haven't tested the orbital moments against measurements.", "The remaining notes are on the crystal's structure and ground state.", "r²SCAN can give a metal moments that are too large, or that the real one lacks, and can choose the wrong order.", "r²SCAN puts the magnetic metals Cr, Fe and Co too low in energy beside many of their compounds, so this crystal's energy above the hull may be too high."], "caution": "The crystal's structure or ground state is in some doubt; see the notes after the results.", "structure": {"cell": {"a": 3.721, "c": 3.787}, "sites": [["Fe", "1a", 0, 0, 0], ["Co", "2e", 0, 0.5, 0.5], ["Ga", "1c", 0.5, 0.5, 0], ["N", "1b", 0, 0, 0.5]], "relaxed_in": "r²SCAN", "starting_structure": "a calculated one from the Alexandria database"}, "values": {"anisotropy_constant_MJ_per_m3": -0.59, "anisotropy_energy_meV_per_magnetic_atom": -0.064, "easy_plane_at_right_angles_to": "c", "direction_is_clear_of_the_k_point_error": true, "orbital_moments_μB": {"spins along c": {"Fe": 0.053, "Co": 0.0, "N": 0.005}, "spins along a": {"Fe": 0.019, "Co": 0.03, "N": -0.001}}}, "ground_state": {"method": "r²SCAN", "program": "dft", "energy_above_hull_meV_per_atom": 269, "magnetic_order": "antiferromagnetic", "kind_of_order_is_decided_in_this_method": false}, "notes_on_the_results": {"notes": ["In the calculated order, spins are parallel out to 2.63 Å, and opposed in half of the Co–Fe pairs at 2.65 Å and in none of the Co–Co pairs at 3.72 Å. The real crystal's pattern can be another.", "Spin–orbit coupling is added to the collinear state by second variation. In r²SCAN the spin moments within atomic spheres are Fe ±2.12, Co ±0.82, Ga ±0.03, N ±0.05 μB. The magnetic atoms are taken to be those of Fe and Co.", "The spins lie in the plane at right angles to c. Along c they cost 0.064 meV per magnetic atom more, so K = −0.59 MJ/m³, to within about 0.02 from the k-points and how they are summed.", "In meV per magnetic atom, the energy along a less that along c is made of −0.0398 from spin–orbit coupling in second variation with smearing, −0.0036 from removing the smearing and −0.0208 from the dipolar fields between the atoms (without a sample's shape). Half the change in each element's spin–orbit energy is Fe −0.0054, Co −0.0305, Ga −0.0046, N −0.0010. That splits what two elements cause together equally between them, and would add up to the first part if second order were exact.", "Orbital moments are means over a site's atoms, projected on orthogonalised (Löwdin) atomic orbitals, in second variation, and positive where parallel to the atom's spin.", "The dipolar part is summed over the spin density of the run without spin–orbit coupling. It leaves out each atom's field on itself, taking an atom to be all the points that lie nearest to it. With touching spheres as the atoms, it would be −0.023 meV per magnetic atom, in place of −0.021.", "In its projected form, r²SCAN sees the spin density only along the direction that is being tested, so a tilt of the spins away from that direction has no exchange field. Symmetry lets the spins cant when they lie along some of these directions. The projected form leaves out the energy of that canting, which can exceed the whole anisotropy, and reverse its sign.", "The finest k-mesh has 3,456 points. The directions' energies are summed on it by tetrahedra, which have no smearing but converge more slowly with the k-mesh. The density, the spin and orbital moments and the elements' shares have a Gaussian smearing of 0.1 eV. The PAW data and the cutoff, of 561 eV, are the defaults of the DFT code.", "The remaining notes are on the crystal's structure and ground state.", "In its magnetic order, a distortion shifts atoms by up to 0.03 Å, which is averaged out in the structure that is given."]}, "run_times": {"this_property": ["r²SCAN single point (10 atoms, 432 k-points, spin-polarised): 43 s on 4 vCPUs (Intel Xeon).", "NumPy and SciPy, dipolar sum over the spin density: 6 s on 4 vCPUs (Intel Xeon).", "r²SCAN single point with force-theorem magnetic anisotropy, continued from the converged state (10 atoms, 432 k-points, 3,456-point k-mesh for the non-self-consistent bands, spin-polarised): 11 min on 4 vCPUs (Intel Xeon).", "Together these used 47 vCPU-minutes."]}}